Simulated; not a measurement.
{"material": "Cmcm NiB(010) on I4/mmm SrGa₄(112)", "family": "joints between two conductors", "design": {"substrate": "SrGa4", "film": "NiB", "fit": 1}, "method": "One abrupt interface between two stoichiometric slabs in vacuum, at 0 K, with the film strained to the substrate. Indices are on the axes of each space group's standard setting. Each crystal was relaxed beforehand in r²SCAN+rVV10 in VASP. The learned potential PET-MAD ranked its faces and endings, and with D3 chose the arrangement, and but for magnetic metals and some other magnets set the film's thinning and inner displacements and each slab's far face, which DFT holds as they are. r²SCAN+rVV10 in our DFT code (PAW, 480 eV, dipole correction) relaxed up to 6 Å on each side of the interface, and the same atoms of each slab alone, for up to three pairs of endings. The values are those of the pair with the highest work of separation less the cost of its two cuts, which is the potential's less what the bare slabs gain in DFT.", "check_against_measurements": {"summary": "The works were compared with published values for 30 pairs. The 6 pairs of solid elements, whose values rest on estimated surface energies, were 0.27 J/m² off (root mean square), but the 24 of a metal on a carbide, nitride or boride, mostly measured as liquid drops and then raised by 28% (the median by which the solid metals' calculated surface energies exceed their liquids' measured surface tensions), were 1.3 J/m² too high on average, and their differences hardly beat predicting none (1.15 against 1.26 J/m²). The work functions of 41 faces, nearly all of elements, were 0.31 eV off, and 0.11 eV too low on average. Works between other compounds, and the distance, are unchecked. About a fifth of the library was added after this comparison: most of its magnets, ordered alloys and semimetals, every crystal of over 24 atoms, and those with Pr, Nd or a noble gas.", "properties": {"work of separation": {"bar": "missed, with an error in a change of 1.18 J/m², against a bar of 0.45 and 1.44 for predicting no change", "least_change_taken_as_resolved": "1.45 J/m²"}, "contact potential": {"bar": "missed, with an error in a change of 0.41 eV, against a bar of 0.30 and 0.82 for predicting no change", "least_change_taken_as_resolved": "0.45 eV"}}}, "warnings": ["Nothing tests how far the two crystals would react in time, or whether this interface could be grown. Other faces, endings or oxygen contents can give very different values."], "substrate": {"formula": "SrGa4", "space_group": "I4/mmm", "lattice_lengths_A": [4.405, 4.405, 10.643], "face": "(112)", "cells_in_the_ending": 1, "outer_planes_before_relaxing": "Ga, SrGa₂ at 0.6 Å, Ga at 1.3 Å, Ga at 2.7 Å", "on_the_relaxed_bare_face": "each element's outermost atom lies at a depth of 0.0 Å for Ga and 0.4 Å for Sr", "bare_work_function_eV": 3.83}, "film": {"formula": "NiB", "space_group": "Cmcm", "lattice_lengths_A": [2.908, 7.304, 2.959], "face": "(010)", "cells_in_the_ending": 1, "outer_planes_before_relaxing": "Ni, B at 0.6 Å, B at 1.6 Å, Ni at 2.1 Å", "on_the_relaxed_bare_face": "each element's outermost atom lies at a depth of 0.0 Å for Ni and 0.4 Å for B", "note": "The lattice lengths are the unstrained crystal's, and the bare levels the strained film's.", "bare_work_function_eV": 5.15}, "fit": "9 cells of NiB(010) on 2 of SrGa₄(112), with [001] along [1-31], in 76.8 Å² and 158 atoms; the film is strained by +0.6% and −1.4% in the plane and +0.4% along its normal", "values": {"work_of_separation_J_per_m2": 1.91, "shortest_distance_across_A": 2.37, "contact_potential_eV": 1.32}, "standard_errors": {}, "definitions": {"work_of_separation_J_per_m2": "The energy to part the interface into two relaxed slabs, with the film still strained.", "shortest_distance_across_A": "The shortest distance between an atom of the substrate and one of the film.", "contact_potential_eV": "The film's work function less the substrate's, on the bare faces that join."}, "search": ["the learned potential PET-MAD, with D3's dispersion, relaxed 32 placings, and has a work of separation of 2.06 J/m² for this one", "SrGa₄ ends, before relaxing and in one cell of its face, in Ga, SrGa₂ at 0.6 Å, Ga at 1.3 Å, Ga at 2.7 Å", "NiB ends, before relaxing and in one cell of its face, in Ni, B at 0.6 Å, B at 1.6 Å, Ni at 2.1 Å"], "other_endings": [], "bonding": "shortest distance across 2.37 Å (Ni–Ga, the film's atom first); contacts within 1.17 times their covalent radii and 0.7 Å of both atoms' shortest: Ni–Ga 18.2 per nm² at 2.37–2.84 Å, Ni–Sr 2.6 per nm² at 2.71–3.20 Å, B–Sr 1.3 per nm² at 2.93 Å", "structure": {"cell_A": [[6.166, 6.23, 0.0], [-6.166, 6.23, 0.0], [0.0, 0.0, 35.84]], "symbols": "Ga Sr Ga Ga Ga Ga Sr Ga Ga Ga Ga Sr Ga Ga Ga Ga Sr Ga Ga Ga Ga Sr Ga Ga Ga Ga Sr Ga Ga Ga Ga Sr Ga Ga Ga Ga Sr Ga Ga Ga Ga Sr Ga Ga Ga Ga Sr Ga Ga Ga Ni B B Ni Ni B B Ni Ni B B Ni Ni B B Ni Ni B B Ni Ni B B Ni Ni B B Ni Ni B B Ni Ni B B Ni Ni B B Ni Ni B B Ni Ni B B Ni Ni B B Ni Ni B B Ni Ni B B Ni Ni B B Ni Ni B B Ni Ni B B Ni Ni B B Ni Ni B B Ni Ni B B Ni Ni B B Ni Ni B B Ni Ni B B Ni Ni B B Ni Ni B B Ni Ni B B Ni", "substrate_atoms": 50, "positions_from_the_learned_potential_A": [[1.33, 3.11, 6.52], [0.04, 6.23, 6.9], [3.11, 4.88, 6.92], [-3.06, 7.58, 6.93], [-1.16, 9.35, 7.29], [-3.62, 6.23, 9.15], [1.43, 3.11, 9.75], [-1.66, 7.87, 9.58], [4.5, 4.59, 9.58], [-5.89, 6.23, 10.25], [-2.07, 9.34, 11.73], [-3.15, 6.23, 12.36], [-0.06, 10.9, 12.36], [-0.06, 7.79, 12.36], [1.94, 3.12, 12.99], [-0.46, 6.24, 14.42], [-1.58, 9.35, 15.06], [1.52, 1.65, 15.08], [1.53, 4.62, 15.07], [-2.75, 6.2, 15.56], [1.29, 3.11, 17.37], [-6.12, 6.23, 17.6], [3.05, 4.85, 18.04], [-2.97, 7.57, 17.79], [-1.17, 9.25, 18.2], [1.33, 9.34, 6.52], [-6.13, 6.23, 6.9], [-3.06, 4.88, 6.92], [3.11, 7.58, 6.93], [-1.16, 3.12, 7.29], [2.54, 6.23, 9.15], [1.43, 9.34, 9.75], [4.5, 7.87, 9.58], [-1.66, 4.59, 9.58], [0.28, 6.23, 10.25], [-2.07, 3.12, 11.73], [3.02, 6.23, 12.36], [-0.06, 4.67, 12.36], [-0.06, 1.56, 12.36], [1.94, 9.34, 12.99], [5.71, 6.22, 14.46], [-1.56, 3.12, 15.07], [1.52, 7.89, 15.11], [1.49, 10.76, 15.13], [3.47, 6.25, 15.72], [1.31, 9.4, 17.59], [0.1, 6.27, 17.53], [-2.91, 4.93, 17.88], [3.1, 7.64, 18.01], [-1.07, 3.24, 18.2], [-4.94, 7.35, 29.32], [1.23, 3.2, 28.91], [0.2, 2.16, 27.87], [0.19, 4.24, 27.26], [0.19, 2.16, 25.77], [0.2, 4.24, 25.21], [-0.83, 3.21, 24.2], [1.23, 3.22, 23.64], [-4.9, 7.39, 22.2], [1.23, 3.2, 21.52], [0.18, 2.16, 20.58], [0.25, 4.24, 20.04], [-2.88, 9.43, 29.32], [3.28, 5.28, 28.91], [2.25, 4.24, 27.87], [2.25, 6.31, 27.26], [2.25, 4.24, 25.77], [2.25, 6.31, 25.21], [1.22, 5.28, 24.2], [3.26, 5.27, 23.66], [-2.88, 9.4, 22.12], [3.26, 5.28, 21.61], [2.27, 4.24, 20.58], [2.28, 6.29, 19.99], [-0.83, 11.51, 29.32], [-0.83, 1.12, 28.91], [4.31, 6.31, 27.87], [-1.86, 2.16, 27.26], [4.31, 6.31, 25.77], [-1.86, 2.16, 25.21], [3.27, 7.36, 24.21], [-0.83, 1.13, 23.67], [-0.85, 11.46, 22.22], [-0.84, 1.15, 21.66], [4.32, 6.29, 20.65], [-1.84, 2.01, 20.07], [-2.88, 5.28, 29.32], [-2.89, 7.35, 28.91], [-3.91, 6.31, 27.87], [-3.92, 8.39, 27.26], [-3.92, 6.31, 25.77], [-3.91, 8.39, 25.21], [-4.93, 7.36, 24.22], [-2.86, 7.35, 23.64], [-2.86, 5.26, 22.11], [-2.87, 7.37, 21.52], [-3.94, 6.31, 20.58], [-3.98, 8.29, 19.99], [-0.83, 7.35, 29.32], [-0.83, 9.43, 28.91], [-1.86, 8.39, 27.87], [-1.86, 10.47, 27.26], [-1.86, 8.39, 25.77], [-1.86, 10.47, 25.21], [-2.89, 9.43, 24.2], [-0.83, 9.4, 23.65], [-0.84, 7.34, 22.1], [-0.83, 9.41, 21.56], [-1.85, 8.41, 20.47], [-1.86, 10.56, 20.09], [1.23, 9.43, 29.32], [-4.94, 5.28, 28.91], [0.2, 10.47, 27.87], [-5.97, 6.31, 27.26], [0.19, 10.47, 25.77], [-5.97, 6.31, 25.21], [-0.83, 11.5, 24.23], [-4.92, 5.27, 23.66], [1.24, 9.43, 22.13], [-4.92, 5.25, 21.62], [0.17, 10.49, 20.59], [-5.98, 6.32, 20.3], [-0.83, 3.2, 29.32], [-0.83, 5.28, 28.91], [-1.86, 4.24, 27.87], [-1.86, 6.31, 27.26], [-1.86, 4.24, 25.77], [-1.86, 6.31, 25.21], [-2.88, 5.27, 24.2], [-0.83, 5.28, 23.62], [-0.84, 3.22, 22.13], [-0.85, 5.27, 21.47], [-1.84, 4.2, 20.42], [-1.94, 6.31, 19.99], [1.23, 5.28, 29.32], [1.23, 7.35, 28.91], [0.2, 6.31, 27.87], [0.19, 8.39, 27.26], [0.19, 6.31, 25.77], [0.2, 8.39, 25.21], [-0.83, 7.35, 24.2], [1.22, 7.36, 23.63], [1.21, 5.3, 22.12], [1.22, 7.34, 21.52], [0.19, 6.33, 20.5], [0.25, 8.43, 20.04], [3.28, 7.35, 29.32], [-2.89, 3.2, 28.91], [2.25, 8.39, 27.87], [-3.92, 4.24, 27.26], [2.25, 8.39, 25.77], [-3.91, 4.24, 25.21], [1.23, 9.43, 24.2], [-2.88, 3.21, 23.63], [3.26, 7.36, 22.15], [-2.88, 3.22, 21.44], [2.27, 8.38, 20.53], [-4.04, 4.32, 19.98]], "relaxed_positions_A": [[1.33, 3.11, 6.52], [0.04, 6.23, 6.9], [3.11, 4.88, 6.92], [-3.06, 7.58, 6.93], [-1.16, 9.35, 7.29], [-3.62, 6.23, 9.15], [1.43, 3.11, 9.75], [-1.66, 7.87, 9.58], [4.5, 4.59, 9.58], [-5.89, 6.23, 10.25], [-2.07, 9.34, 11.73], [-3.15, 6.23, 12.36], [-0.06, 10.9, 12.36], [-0.06, 7.79, 12.36], [1.94, 3.12, 12.99], [-0.41, 6.25, 14.43], [-1.55, 9.35, 15.06], [1.51, 1.68, 15.1], [1.56, 4.61, 15.11], [-2.76, 6.22, 15.57], [1.29, 3.12, 17.47], [-6.1, 6.25, 17.61], [3.08, 4.88, 18.01], [-2.96, 7.58, 17.82], [-1.17, 9.27, 18.17], [1.33, 9.34, 6.52], [-6.13, 6.23, 6.9], [-3.06, 4.88, 6.92], [3.11, 7.58, 6.93], [-1.16, 3.12, 7.29], [2.54, 6.23, 9.15], [1.43, 9.34, 9.75], [4.5, 7.87, 9.58], [-1.66, 4.59, 9.58], [0.28, 6.23, 10.25], [-2.07, 3.12, 11.73], [3.02, 6.23, 12.36], [-0.06, 4.67, 12.36], [-0.06, 1.56, 12.36], [1.94, 9.34, 12.99], [5.75, 6.23, 14.47], [-1.54, 3.14, 15.07], [1.55, 7.91, 15.16], [1.51, 10.78, 15.14], [3.5, 6.26, 15.71], [1.31, 9.4, 17.61], [0.1, 6.27, 17.56], [-2.92, 4.94, 17.86], [3.12, 7.64, 18.0], [-1.11, 3.24, 18.18], [-4.95, 7.34, 29.37], [1.21, 3.18, 28.96], [0.19, 2.15, 27.93], [0.18, 4.22, 27.32], [0.18, 2.15, 25.83], [0.19, 4.22, 25.27], [-0.85, 3.2, 24.25], [1.21, 3.21, 23.68], [-4.92, 7.36, 22.24], [1.22, 3.18, 21.58], [0.2, 2.12, 20.62], [0.24, 4.17, 20.05], [-2.9, 9.41, 29.37], [3.27, 5.26, 28.96], [2.24, 4.22, 27.93], [2.24, 6.3, 27.32], [2.24, 4.22, 25.83], [2.24, 6.3, 25.27], [1.2, 5.27, 24.25], [3.25, 5.27, 23.69], [-2.89, 9.4, 22.19], [3.24, 5.27, 21.63], [2.24, 4.24, 20.62], [2.31, 6.28, 19.99], [-0.84, 11.49, 29.37], [-0.84, 1.11, 28.96], [4.3, 6.3, 27.93], [-1.87, 2.15, 27.32], [4.29, 6.3, 25.83], [-1.87, 2.15, 25.27], [3.26, 7.35, 24.25], [-0.85, 1.12, 23.7], [-0.86, 11.45, 22.26], [-0.85, 1.12, 21.68], [4.31, 6.28, 20.67], [-1.81, 2.0, 20.08], [-2.9, 5.26, 29.37], [-2.9, 7.34, 28.96], [-3.93, 6.3, 27.93], [-3.93, 8.38, 27.32], [-3.93, 6.3, 25.83], [-3.92, 8.38, 25.27], [-4.95, 7.34, 24.26], [-2.87, 7.33, 23.67], [-2.87, 5.25, 22.14], [-2.89, 7.35, 21.56], [-3.96, 6.32, 20.6], [-3.95, 8.35, 20.02], [-0.84, 7.34, 29.37], [-0.84, 9.41, 28.96], [-1.87, 8.38, 27.93], [-1.87, 10.45, 27.32], [-1.87, 8.38, 25.83], [-1.87, 10.45, 25.27], [-2.9, 9.41, 24.25], [-0.83, 9.38, 23.68], [-0.84, 7.31, 22.15], [-0.84, 9.39, 21.59], [-1.85, 8.38, 20.53], [-1.89, 10.51, 20.1], [1.21, 9.41, 29.37], [-4.95, 5.26, 28.96], [0.19, 10.45, 27.93], [-5.98, 6.3, 27.32], [0.18, 10.45, 25.83], [-5.98, 6.3, 25.27], [-0.84, 11.49, 24.27], [-4.93, 5.24, 23.69], [1.23, 9.4, 22.16], [-4.93, 5.24, 21.64], [0.16, 10.48, 20.62], [-5.99, 6.3, 20.31], [-0.84, 3.18, 29.37], [-0.84, 5.26, 28.96], [-1.87, 4.22, 27.93], [-1.87, 6.3, 27.32], [-1.87, 4.22, 25.83], [-1.87, 6.3, 25.27], [-2.89, 5.26, 24.24], [-0.85, 5.26, 23.67], [-0.85, 3.2, 22.18], [-0.85, 5.26, 21.46], [-1.86, 4.19, 20.45], [-1.99, 6.32, 19.99], [1.21, 5.26, 29.37], [1.21, 7.34, 28.96], [0.19, 6.3, 27.93], [0.18, 8.38, 27.32], [0.18, 6.3, 25.83], [0.19, 8.38, 25.27], [-0.84, 7.33, 24.24], [1.21, 7.34, 23.67], [1.18, 5.29, 22.17], [1.21, 7.32, 21.52], [0.18, 6.31, 20.49], [0.22, 8.43, 20.04], [3.27, 7.34, 29.37], [-2.9, 3.18, 28.96], [2.24, 8.38, 27.93], [-3.93, 4.22, 27.32], [2.24, 8.38, 25.83], [-3.92, 4.22, 25.27], [1.22, 9.41, 24.25], [-2.9, 3.2, 23.66], [3.24, 7.35, 22.19], [-2.9, 3.2, 21.46], [2.26, 8.36, 20.54], [-4.06, 4.32, 19.97]], "largest_force_eV_per_A": 0.026}, "run_times": ["structure search with the learned potential PET-MAD and D3 (158 atoms): 232 s on 16 vCPUs (AMD EPYC).", "r²SCAN+rVV10 relaxation of a slab in our DFT code, 3 runs (50 to 158 atoms): 39 to 258 s each on 16 vCPUs (AMD EPYC).", "r²SCAN+rVV10 single point of a slab in our DFT code, 3 runs (50 to 158 atoms): 60 to 368 s each on 16 vCPUs (AMD EPYC, Intel Xeon)."]}